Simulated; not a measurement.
{"formula": "InGeAsS", "space_group": "P3m1", "property": "refractive index and optical absorption", "method": {"name": "r²SCAN+rVV10 by independent particles, moved to HSE06's gap, without excitons, local fields, phonons or spin–orbit coupling", "program": "dft", "known_error": "In our tests on 54 crystals with direct gaps over 1.2 eV, it missed the refractive index measured below the gap by 3% on average, while Abbe numbers were about a quarter too high, and absorption near the edge was often only half the measured."}, "notes": ["Local fields would lower the index and the absorption most for light polarised perpendicular to its layers. In our tests on four layered semiconductors, that index less the one within the layers was 0.2 to 0.6 too high, so a large birefringence may be half the real one, and a small one many times too small or of the wrong sign.", "The onsets share the error of HSE06's gap. In our tests on 150 semiconductors to which it gave 1 to 4 eV, HSE06 missed the measured gap by 0.3 eV on average, and was up to about 1 eV too narrow in ionic ones."], "caution": "Some of these results are doubtful; see the notes after them.", "values": {"refractive_index_at_long_wavelengths": 3.08, "electronic_permittivity": 9.51, "refractive_index_at_589_nm": 3.86, "refractive_index_at_589_nm_by_polarisation": {"across c": 3.82, "along c": 3.96}, "birefringence_at_long_wavelengths": 0.028, "birefringence_at_589_nm": 0.135, "abbe_number": null, "onset_of_direct_absorption_at_1_per_μm_eV": 1.25, "onset_above_band_gap_eV": 0.1, "onset_of_direct_absorption_at_10_per_μm_eV": 2.12, "direct_absorption_at_589_nm_per_μm": 8.5, "efficiency_of_an_ideal_solar_cell_0.5_μm_thick_by_direct_absorption_percent": 27.4}, "structure": {"cell": {"a": 3.823, "c": 7.975}, "sites": [["In", "1a", 0, 0, 0], ["Ge", "1a", 0, 0, 0.329], ["As", "1b", "1/3", "2/3", 0.468], ["S", "1c", "2/3", "1/3", 0.8502]], "relaxed_in": "r²SCAN+rVV10", "starting_structure": "a calculated one from the Alexandria database"}, "ground_state": {"method": "r²SCAN+rVV10", "program": "dft", "energy_above_hull_meV_per_atom": 56, "magnetic_order": "none"}, "notes_on_the_results": {"notes": ["Every transition is moved up by 0.29 eV, which makes the least direct gap 1.20 eV, as in HSE06. The band gap in HSE06 is 1.14 eV, and without phonons nothing is absorbed between the two.", "The transition across r²SCAN+rVV10's least direct gap, at A, is allowed: its Kane energy 2|p|²/m is 2.16 eV, as a mean over polarisations (0.00 across c and 6.5 along c).", "Some polarisation reaches 1 per μm at 1.20 eV, and at 1.85 eV all of them do, a spread of 0.65 eV. By axis, it is first reached at 1.85 eV across c and 1.20 eV along c.", "Up to 8 eV, the mean ε₂, smoothed, has peaks of 16 at 4.8 eV and 11 at 6.0 eV.", "Light of 589 nm lies above the direct gap, so the index there is the real part of a complex one, which we haven't tested and which can change fast with the wavelength. The mean index rises by 0.1523 from 656 to 486 nm, for an Abbe number of 18.8, which doesn't count, since the crystal absorbs at or near those wavelengths.", "Sunlight (AM1.5G) offers 42.7 mA/cm² above the band gap of 1.14 eV, of which a film 500 nm thick on a mirror, with no reflection at its front, absorbs 35.2 by direct transitions. With only the radiative loss of a perfect absorber with that gap, a film's efficiency would be 27.4%.", "The remaining notes are on the crystal's structure and ground state.", "At its size, the gap in r²SCAN+rVV10 is typically 20 to 40% too narrow, by our tests, and can be under half the real one."]}, "run_times": {"this_property": ["HSE06 single point with band energies (4 atoms, 196 k-points, bands at 4 k-points): 19 s on 16 vCPUs (AMD EPYC).", "r²SCAN+rVV10 single point with independent-particle optics, 2 runs (4 atoms, 405 k-points): 12 s (1 k-point for the optics, 7 empty bands) and 3.8 min (20 empty bands) on 4 vCPUs (AMD EPYC).", "Together these used 21 vCPU-minutes."]}}